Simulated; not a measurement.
{"formula": "ZnAl2GeN4", "space_group": "I-42m", "property": "lattice thermal conductivity", "of": {"temperature_K": 300}, "method": {"name": "the phonons' Boltzmann equation with three-phonon, four-phonon and isotope scattering, and wave-like tunnelling between branches, on forces from r²SCAN", "program": "The DFT code, phono3py 4.13 and FourPhonon 1.3, with our own scripts for the force constants", "known_error": "In our test of r²SCAN near 300 K on 44 crystals that are bonded in three dimensions, it lay typically 13% above single crystals' measured values and 50% above polycrystals', and one in ten was off by a factor of 2."}, "notes": ["The crystal is taken as perfectly ordered, and any mixing of its elements on one kind of site, as in a solid solution, would usually lower the conductivity, and greatly if their masses differ widely.", "The conductivity is a mean over directions, for the perfect lattice as it is at 0 K, whether or not that survives to this temperature.", "The force constants were fitted to the forces in 140 randomly displaced supercells, with Born charges found by perturbation theory with r²SCAN.", "The strongest bonds set the cubic forces' share, which says little of a loosely held atom.", "The carriers' medians are weighted by the heat that each mode carries, and that of the free path needn't be the product of the other two. These medians follow whichever modes still carry the heat, so more scattering can raise them.", "Branches are counted from the lowest at each wavevector.", "The phonons' mesh has 1,210 wavevectors, and a listed mode's share of the heat is that of all its equivalent wavevectors together. The modes nearest Γ also stand for the longer waves that the mesh misses, so their shares, and those of the lowest frequencies, depend on the mesh.", "The grains' walls are taken to scatter every phonon. The values by axis within one grain have the bulk crystal's tunnelling.", "Wavevectors q are in the reciprocal axes of the conventional cell.", "The remaining notes are on the crystal's structure and ground state.", "The gap in r²SCAN is typically 20 to 30% too narrow, by our tests."], "values": {"conductivity_W_per_m_K": 79, "conductivity_by_axis_W_per_m_K": {"a": 82, "b": 82, "c": 74}, "isotopically_pure_conductivity_W_per_m_K": 87, "conductivity_in_100_nm_grains_W_per_m_K": 24, "conductivity_by_axis_within_one_100_nm_grain_W_per_m_K": {"a": 28, "b": 28, "c": 17}, "frequency_below_which_heat_is_carried_in_100_nm_grains_cm-1": {"50%": 146, "90%": 335}, "percent_of_heat_by_the_lowest_three_branches_in_100_nm_grains": 57, "lattice_thermal_diffusivity_mm2_per_s": 32, "isochoric_heat_capacity_MJ_per_m3_K": 2.49, "heat_carriers": {"median_free_path_nm": 330, "median_speed_km_per_s": 5.0, "median_lifetime_ps": 65, "percent_of_heat_capacity_that_carries_half_the_heat": 0.92}, "frequency_below_which_heat_is_carried_cm-1": {"50%": 94, "90%": 282}, "percent_of_heat_by_frequency_cm-1": {"0 to 50": 14, "50 to 100": 38, "100 to 150": 29, "150 to 200": 3, "200 to 250": 2, "250 to 300": 7, "300 to 350": 5, "over 350": 2}, "percent_of_heat_by_branch": {"1": 35, "2": 27, "3": 21, "4": 1, "5": 1, "6": 1, "7 to 24": 15}, "modes_that_carry_the_most_heat": [{"branch": 3, "at": "q = (1/11, 0, 1/5)", "equivalent_wavevectors": 8, "frequency_cm-1": 90, "speed_km_per_s": 8.3, "lifetime_ps": 100, "percent_of_heat": 4.5}, {"branch": 3, "at": "q = (1/11, 0, 0)", "equivalent_wavevectors": 4, "frequency_cm-1": 53, "speed_km_per_s": 7.7, "lifetime_ps": 210, "percent_of_heat": 4.3}, {"branch": 2, "at": "q = (1/11, 0, 0)", "equivalent_wavevectors": 4, "frequency_cm-1": 40, "speed_km_per_s": 5.8, "lifetime_ps": 340, "percent_of_heat": 4.0}, {"branch": 1, "at": "q = (1/11, 0, 0)", "equivalent_wavevectors": 4, "frequency_cm-1": 37, "speed_km_per_s": 5.5, "lifetime_ps": 270, "percent_of_heat": 2.8}, {"branch": 2, "at": "q = (0, 0, 1/5)", "equivalent_wavevectors": 2, "frequency_cm-1": 44, "speed_km_per_s": 5.7, "lifetime_ps": 340, "percent_of_heat": 2.2}, {"branch": 1, "at": "q = (0, 0, 1/5)", "equivalent_wavevectors": 2, "frequency_cm-1": 44, "speed_km_per_s": 5.7, "lifetime_ps": 340, "percent_of_heat": 2.2}, {"branch": 3, "at": "q = (0, 0, 1/5)", "equivalent_wavevectors": 2, "frequency_cm-1": 59, "speed_km_per_s": 7.6, "lifetime_ps": 190, "percent_of_heat": 2.2}, {"branch": 1, "at": "q = (1/11, 0, 1/5)", "equivalent_wavevectors": 8, "frequency_cm-1": 38, "speed_km_per_s": 3.8, "lifetime_ps": 240, "percent_of_heat": 2.2}], "heat_capacity_weighted_anharmonic_linewidth_percent_of_frequency": 0.43, "cubic_forces_at_classical_thermal_displacements_percent_of_harmonic": 13, "four_phonon_percent_of_heat_carrying_phonons_scattering": 3, "tunnelling_percent_of_conductivity": 0}, "structure": {"cell": {"a": 4.462, "c": 8.725}, "sites": [["Zn", "2a", 0, 0, 0], ["Al", "4d", 0, 0.5, 0.25], ["Ge", "2b", 0, 0, 0.5], ["N", "8i", 0.2334, 0.2334, 0.3693]], "relaxed_in": "r²SCAN", "starting_structure": "a calculated one from the Alexandria database"}, "ground_state": {"method": "r²SCAN", "program": "dft", "energy_above_hull_meV_per_atom": 9, "magnetic_order": "none"}, "notes_on_the_results": {"notes": ["The conductivity would be 3% higher without four-phonon scattering, and 1% lower in the relaxation-time approximation.", "Our own correction for the longest sound waves, which phono3py's mesh samples poorly, gives 14% of the conductivity.", "By the fitted force constants, the lowest optical mode at Γ is 193 cm⁻¹, moving the atoms mostly along c, with 66% of its kinetic energy on Zn and 28% on Ge; and the lowest mode of the waves that double the cell, at q = (1/2, 1/2, 0), is 143 cm⁻¹, moving the atoms mostly perpendicular to c, with 64% of its kinetic energy on Zn and 26% on Ge.", "A separate calculation of its harmonic spectrum, by frozen waves, found no imaginary mode at its own wavevectors."]}, "run_times": {"this_property": ["Drawing of randomly displaced supercells: 1 s on 4 vCPUs (Intel Xeon).", "r²SCAN single point, 144 runs: from 5 s (24 atoms, 9 k-points) to 20 s (40 atoms, 16 k-points) on 4 vCPUs (AMD EPYC), summing to 27 min.", "r²SCAN DFPT permittivity and Born charges with their ground state (8 atoms, 5×5×5 k-mesh, further k-points of its own for the field's response): 11 s on 4 vCPUs (Intel Xeon Platinum 8375C).", "phono3py and FourPhonon, phonon Boltzmann transport with three-phonon scattering and randomly sampled four-phonon processes, after a fit of force constants to given forces (8 atoms, 1,210 three-phonon q-points): 2.6 min on 16 vCPUs (AMD EPYC).", "Together these used 2.5 vCPU-hours."]}}